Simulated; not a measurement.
{"formula": "Cs2MoCl6", "space_group": "Fm-3m", "property": "refractive index and optical absorption", "method": {"name": "r²SCAN+U+rVV10 by independent particles, moved to HSE06's gap, without excitons, local fields, phonons or spin–orbit coupling", "program": "dft", "known_error": "We have no test on magnets, and in our tests on 54 other crystals with direct gaps over 1.2 eV, it missed the refractive index measured below the gap by 3% on average."}, "notes": ["Those differ slightly, which adds to the error of any difference between the runs, and can by itself fail a check.", "In a magnet one shift for all transitions is crude, and those within an ion's own shell, which colour many such crystals, are missing. Its magnetic order, with its orbitals, has less symmetry than the given structure, and so adds to any difference between polarisations. Domains, or warmth, would average that part out.", "The onsets share the error of HSE06's gap. In our one test on a magnet of a 4d or 5d metal HSE06's gap was about 2 eV wider than the measured one, and in 44 magnetic insulators of 3d metals it missed by 0.7 eV on average.", "The remaining notes are on the crystal's structure and ground state.", "r²SCAN+U+rVV10 can choose the wrong magnetic order, or give one to a crystal that really has none."], "caution": "Some of these results are doubtful; see the notes after them.", "structure": {"cell": {"a": 10.196}, "sites": [["Cs", "8c", 0.25, 0.25, 0.25], ["Mo", "4a", 0, 0, 0], ["Cl", "24e", 0.2356, 0, 0]], "relaxed_in": "r²SCAN+U+rVV10 (U = 2.7 eV on Mo)", "starting_structure": "a measured one from the Crystallography Open Database"}, "values": {"refractive_index_at_long_wavelengths": 1.92, "electronic_permittivity": 3.68, "refractive_index_at_589_nm": 1.96, "abbe_number": null, "onset_of_direct_absorption_at_1_per_μm_eV": 1.68, "onset_above_band_gap_eV": 0.22, "onset_of_direct_absorption_at_10_per_μm_eV": 3.0, "direct_absorption_at_589_nm_per_μm": 0, "efficiency_of_an_ideal_solar_cell_0.5_μm_thick_by_direct_absorption_percent": 15.5}, "ground_state": {"method": "r²SCAN+U+rVV10", "program": "dft", "energy_above_hull_meV_per_atom": 0, "magnetic_order": "ferromagnetic", "kind_of_order_is_decided_in_this_method": false}, "notes_on_the_results": {"notes": ["Every transition is moved up by 0.28 eV, which makes the least direct gap 1.65 eV, as in HSE06. The band gap in HSE06 is 1.46 eV, and without phonons nothing is absorbed between the two.", "The transition across r²SCAN+U+rVV10's least direct gap, at X, is forbidden or nearly so: its Kane energy 2|p|²/m is under 0.01 eV. No transition at that point up to 3.0 eV higher has a mean Kane energy of 1 eV.", "The polarisations' onsets lie close together: their spread, from where one reaches 1 per μm to where all do, is 0.04 eV.", "Up to 9 eV, the mean ε₂, smoothed, has 7 peaks, of which the lowest in energy and the most prominent are 0.50 at 1.9 eV, 1.3 at 3.1 eV, 3.3 at 5.4 eV and 2.8 at 7.2 eV.", "The mean index rises by 0.2589 from 656 to 486 nm, for an Abbe number of 3.7, which doesn't count, since the crystal absorbs at or near those wavelengths.", "Sunlight (AM1.5G) offers 30.5 mA/cm² above the band gap of 1.46 eV, of which a film 500 nm thick on a mirror, with no reflection at its front, absorbs 14.7 by direct transitions. With only the radiative loss of a perfect absorber with that gap, a film's efficiency would be 15.5%.", "The order of its spins splits polarisations that the given structure makes alike, so the spread of the onsets is unsure, and the birefringence may owe something to that order.", "The remaining notes are on the crystal's structure and ground state.", "The magnetic order is undecided, since the lowest states are too close to rank with confidence. The spins lie 7.2 Å or more apart and hardly couple, so they would be paramagnetic at all but the lowest temperatures.", "The gap depends on the order: in r²SCAN+U+rVV10 and on the same k-points, another state, with opposed spins and no net moment, has a gap that is 0.14 eV wider.", "The gap in r²SCAN+U+rVV10 may be too narrow, but a U on Mo or W can also open a gap in a crystal that is really a metal."]}, "run_times": {"this_property": ["HSE06 single point with band energies (9 atoms, 3×3×3 k-mesh, bands at 3 k-points, spin-polarised): 19 s on 16 vCPUs (AMD EPYC).", "PBEsol+U single point, 2 runs (9 atoms, 2×2×2 k-mesh, spin-polarised): 5 to 6 s each on 4 vCPUs (AMD EPYC).", "PBEsol+U search for the lowest filling of the orbitals (9 atoms, 2×2×2 k-mesh, spin-polarised, light settings): 26 s on 4 vCPUs (AMD EPYC).", "HSE06 single point with band energies (9 atoms, 3×3×3 k-mesh, bands at 3 k-points, spin-polarised): 67 s on 16 vCPUs (AMD EPYC).", "r²SCAN+U+rVV10 single point with independent-particle optics, 2 runs (9 atoms, 6×6×6 k-mesh, spin-polarised): 13 s (1 k-point for the optics, 20 empty bands) and 2.8 min (53 empty bands) on 16 vCPUs (AMD EPYC).", "Together these used 73 vCPU-minutes."]}}